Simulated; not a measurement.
{"formula": "CePO4", "space_group": "P2_1/c", "property": "magnetic ordering temperature, exchange couplings and magnons", "method": {"name": "r²SCAN+U (U = 1 eV on Ce) fit to collinear orders' energies, with a classical Monte Carlo", "program": "The DFT code and UppASD 6.0.2", "known_error": "Our tests had too few crystals with such spins to give its error."}, "notes": ["These values belong to the calculated collinear order, which may well not be the real one, and another order would have others.", "The couplings are from the energies of collinear orders, with the relaxed crystal held. 14 runs were made, in cells of up to 48 atoms. The k-meshes have 18 to 36 points.", "The Curie–Weiss temperature is much rougher than an ordering temperature, and can have the wrong sign where couplings compete.", "With the same couplings, quantum spins S would have mean-field and Curie–Weiss temperatures (S + 1)/S times as large as these classical ones.", "With a U the couplings and magnons may still be too strong. Classical spins order too low, which can hide that in the temperature.", "The remaining notes are on the crystal's structure and ground state.", "In our tests on UO₂, CeO₂ and CeF₃, the gap in r²SCAN+U was about 1 to 3 eV too narrow (against the measured gaps in Chen and Kaltsoyannis, J. Phys. Chem. C 126, 11426, 2022; Lukens et al., Chemical Science, 2023; and Itoh et al., Journal of Luminescence, 2009).", "r²SCAN+U can choose the wrong magnetic order, or give one to a crystal that really has none."], "caution": "Some of these results are doubtful; see the notes after them.", "values": {"curie_temperature_K": null}, "structure": {"cell": {"a": 6.479, "b": 7.048, "c": 8.224, "beta": 126.28}, "sites": [["Ce", "4e", 0.1841, 0.1593, 0.2846], ["P", "4e", 0.3069, 0.6632, 0.1946], ["O", "4e", 0.1158, 0.6689, 0.6173], ["O", "4e", 0.1926, 0.5067, 0.2495], ["O", "4e", 0.3318, 0.6059, 0.0261], ["O", "4e", 0.4186, 0.2141, 0.1284]], "relaxed_in": "r²SCAN+U (U = 1 eV on Ce)", "starting_structure": "a calculated one from the Materials Project"}, "ground_state": {"method": "r²SCAN+U", "program": "dft", "energy_above_hull_meV_per_atom": 0, "magnetic_order": "ferromagnetic", "kind_of_order_is_decided_in_this_method": false}, "notes_on_the_results": {"notes": ["Because of the f moments of Ce, none of the figures below is given as a value.", "They are fitted to E = −Σ J e·e over pairs of unit vectors, so a positive J favours parallel spins. There are 7 couplings, out to 5.8 Å, which take in those of longer bonds. Of the couplings, 1 is too small to tell from none, and taken as none. The fit misses the energies by 0.00 meV per spin, where those energies span 0.14 meV per spin. The spins are Ce 1.0 μB, by the orders' net moments. Spin–orbit coupling is left out, and the functional describes the f moments of Ce badly, so what follows may be far from the truth.", "The chief couplings in meV, each with the first atom's number of such neighbours: Ce–Ce +0.04 (2 at 4.10 Å), +0.04 (1 at 4.15 Å), 0.00 (2 at 4.31 Å), −0.01 (1 at 4.41 Å), +0.01 (2 at 5.38 Å), 0.00 (2 at 5.68 Å).", "All of one atom's couplings add up to: Ce +0.12 meV.", "Cooled in UppASD, the model ends in another collinear order, 0.01 meV per spin below this order. That gain is 17.0% of the cooled state's energy. In that state the Ce–Ce pairs at 4.41 Å that are parallel in this order have a mean cosine of −1.00, and the Ce–Ce pairs at 5.68 Å that are parallel in this order have a mean cosine of −1.00.", "In a classical Monte Carlo (UppASD) the cooled state orders at 0.34 K, against 0.55 K in mean field. That state isn't the collinear order that was calculated. The Curie–Weiss temperature is +0.46 K for these classical spins.", "The remaining notes are on the crystal's structure and ground state.", "The crystal's relaxation moved far from the starting structure.", "One compound that might be among its lowest competing phases, Ce₁₆O₂₇ (from the Materials Project, space group P1, with 86 atoms in its primitive cell), went uncalculated, so the energy above the hull may be too low.", "The magnetic order is undecided, since the lowest states are too close to rank with confidence.", "The gap depends on the order: in r²SCAN+U and on the same k-points, another state, with opposed spins and no net moment, has a gap that is 0.07 eV wider."]}, "run_times": {"this_property": ["r²SCAN+U single point, 14 runs (spin-polarised): from 27 s (24 atoms, 36 k-points) to 96 s (48 atoms, 24 k-points) on 16 vCPUs (AMD EPYC), summing to 13 min.", "UppASD, classical Heisenberg Monte Carlo temperature scan with the model's ground state (4 spins and 20 couplings per cell, supercells of some thousands of spins): 37 s on 16 vCPUs (AMD EPYC).", "Together these used 3.7 vCPU-hours."]}}